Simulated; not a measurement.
{"formula": "Rb2NaNpS4", "space_group": "P2/m", "property": "effective masses", "method": {"name": "r²SCAN+rVV10 without spin–orbit coupling or phonons, as the bare bands' conductivity masses, averaged over each edge's carriers at 300 K", "program": "The DFT code and BoltzTraP2 26.3.1"}, "notes": ["A carrier's mass is the harmonic mean over directions.", "The distance to the next band is the least at one k-point, among the states within 0.1 eV of the edge.", "The moments are held in their order, which a real crystal may have lost at 300 K. Another order, even of nearly the same energy, can halve or double a heavy mass.", "Values are capped at 50 mₑ. A heavier mass is only rough, and the interpolation's noise can make it far too light.", "In reality an actinide's 5f bands are much changed by spin–orbit coupling and by correlation, which are left out, so the figures for any edge that is made of them are only a rough guide.", "The remaining notes are on the crystal's structure and ground state.", "A partly filled 5f shell has several states in r²SCAN, and a calculation can end in one that is up to 0.1 eV per atom above the lowest, with another gap and another ranking of the magnetic orders.", "The ground state's moments on neptunium are the spins alone, without the orbital moments that spin–orbit coupling brings. The real moments on neptunium, and their order, may be quite different, or they may vanish.", "r²SCAN puts the filled 5f levels of neptunium too high and the empty ones too low, so the real gap may be much wider than r²SCAN's.", "With spin–orbit coupling a gap in r²SCAN+rVV10 is usually too narrow, so it needn't be nearer the real one than the gap without.", "r²SCAN+rVV10 can choose the wrong magnetic order, or give one to a crystal that really has none."], "caution": "Some of these results are doubtful; see the notes after them.", "structure": {"cell": {"a": 7.012, "b": 4.122, "c": 7.874, "beta": 107.24}, "sites": [["Rb", "1a", 0, 0, 0], ["Rb", "1e", 0.5, 0.5, 0], ["Na", "1f", 0, 0.5, 0.5], ["Np", "1g", 0.5, 0, 0.5], ["S", "2m", 0.2689, 0, 0.6905], ["S", "2n", 0.2876, 0.5, 0.3078]], "relaxed_in": "r²SCAN+rVV10", "starting_structure": "a calculated one from the Alexandria database"}, "values": {"electron_mass_mₑ": 9.5, "electron_masses_by_direction_mₑ": {"along b": 3.8, "at 2° from c": 21, "at 2° from the normal to the bc plane": "over 50"}, "electron_density_of_states_mass_mₑ": 8.0, "effective_density_of_conduction_states_at_300_K_per_cm3": 5.7e+20, "distance_to_the_next_conduction_band_of_its_spin_eV": 0.0, "hole_mass_mₑ": 3.5, "hole_masses_by_direction_mₑ": {"along b": 1.2, "along c": "over 50", "normal to the bc plane": "over 50"}, "hole_density_of_states_mass_mₑ": 5.9, "effective_density_of_valence_states_at_300_K_per_cm3": 3.6e+20, "distance_to_the_next_valence_band_of_its_spin_eV": 0.32}, "ground_state": {"method": "r²SCAN+rVV10", "program": "dft", "energy_above_hull_meV_per_atom": 62, "magnetic_order": "antiferromagnetic"}, "notes_on_the_results": {"notes": ["Electrons: 3.78 mₑ along b, 20.7 at 2° from c and 200 at 2° from the normal to the bc plane, with a harmonic mean of 9.45. Their density-of-states mass, with all bands and valleys, is 8.04 mₑ. At the edge's own wavevector, the next band of its spin lies 0.16 eV higher. Among the states within 0.1 eV of the edge, that vertical distance falls to zero.", "Holes: 1.17 mₑ along b, 220 along c and 20000 normal to the bc plane, with a harmonic mean of 3.50. Their density-of-states mass, with all bands and valleys, is 5.95 mₑ. At the edge's own wavevector, the next band of its spin lies 0.59 eV lower. Among the states within 0.1 eV of the edge, that vertical distance falls to about 0.32 eV.", "The gap of these bands, 0.85 eV, is well under HSE06's, 1.60, so their edges may be other states than the real ones, or have other shapes.", "The magnetic cell is twice as large as the crystal's primitive cell. That folds the bands, so the next band can be the same one, brought from another wavevector."], "on_the_method": {"known_error": "We have no test on magnets or on bands as narrow as its electrons' and holes', whose masses depend strongly on the functional, and whose real carriers often hop as small polarons."}}, "run_times": {"this_property": ["r²SCAN+rVV10 single point with band energies, 5 runs (16 atoms, 100 k-points, spin-polarised): from 98 s (bands at 39 k-points) to 6.9 min (bands at 181 k-points) on 16 vCPUs (Intel Xeon), summing to 16 min.", "BoltzTraP2, band interpolation and Boltzmann transport (16 atoms, 14 bands, 433 irreducible k-points): 7 s on 4 vCPUs (AMD EPYC).", "Together these used 4.3 vCPU-hours."]}}